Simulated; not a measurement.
{"formula": "CoP2", "space_group": "P2_1/c", "property": "point defect", "of": {"defect": "As on P's site", "site": ["P", "4e", 0.3424, 0.6262, 0.1327]}, "method": {"name": "HSE06 supercell at one k-point, with the atoms held where r²SCAN left them after a search in PBEsol, and corrected for its size", "program": "VASP 6.6.1, with our DFT code for the band gap and the permittivities, and pydefect 0.10.1 for the correction"}, "notes": ["VASP then ran HSE06 on one of the defect's structures and on the perfect cell, with the atoms held. Those are the states that were stable in r²SCAN or might become so, and the hybrid hasn't tested any other charge. The valence-band top is the perfect cell's highest level, moved by r²SCAN's step from its k-point to the true top, and the gap of 0.8 eV is HSE06's by our DFT code.", "An electron that might trap itself beside it wasn't sought. Only the nearest neighbours are listed, so longer bonds may be left out.", "HSE06 may make the gap of a non-magnetic compound of Co far too wide, as it does pyrite's by over 1 eV, so levels may lie nearer one edge or both than is given."], "caution": "The crystal's structure or ground state is in some doubt; see the notes after the results.", "values": {"host_band_gap_eV": 0.77, "stable_charges": [0], "transition_levels": []}, "structure": {"cell": {"a": 5.519, "b": 5.523, "c": 5.586, "beta": 114.34}, "sites": [["Co", "4e", 0.2279, 0.0019, 0.2123], ["P", "4e", 0.1607, 0.1279, 0.8187], ["P", "4e", 0.3424, 0.6262, 0.1327]], "relaxed_in": "r²SCAN", "starting_structure": "a measured one from the Crystallography Open Database"}, "ground_state": {"method": "r²SCAN", "program": "our DFT code", "energy_above_hull_meV_per_atom": 0, "magnetic_order": "none"}, "notes_on_the_results": {"notes": ["Charges from +2 to −2 were calculated, in a supercell of 72 atoms whose images lie 10.2 Å apart. There, at one mean-value k-point, away from Γ, VASP relaxed 16 defect structures with PBEsol, and then, with r²SCAN, the best at each charge that the defect held. A relaxation stops, often at its first step in the second functional, once it is predicted to gain under 4 meV more in the first or 8 meV in the second, and that gain is counted. One that runs out of steps may have up to 50 meV left. The size correction (after Kumagai and Oba) uses a static permittivity of 27 to 34 by axis. Of two sites it is on the one that is lowest at a charge of 0, by 0.18 eV in PBEsol. Its other charges were started only there, and on another site its levels may differ.", "The defect is neutral at every Fermi level, with no level found in the gap. No positive state was found to be stable in the gap. No negative state was found to be stable in the gap.", "Counting from the valence-band top, the study from r²SCAN's energies, in the same gap, has no level in the gap.", "At a charge of 0, it has 1 P at 2.30 Å and 3 Co at 2.31 to 2.34 Å, where P had 1 P at 2.22 Å and 3 Co at 2.27 Å.", "The remaining notes are on the crystal's structure and ground state.", "Learned potentials relaxed some other structures of this formula and put them higher, and DFT didn't calculate them, so one may still be lower.", "At its size, the gap in r²SCAN is typically 20 to 40% too narrow, by our tests, and can be under half the real one."], "on_the_method": {"known_error": "This sort of defect wasn't checked systematically, but donors' levels deeper than 0.1 eV were 0.3 eV from measured ones on average, and anion vacancies' 0.5 eV."}}, "run_times": {"this_property": ["Our DFT code, r²SCAN single point (12 atoms, 60 k-points): 7 s on 4 vCPUs (AMD EPYC).", "Our DFT code, HSE06 single point with band energies (12 atoms, 90 k-points, bands at 9 k-points): 2.9 min on 16 vCPUs (AMD EPYC).", "Our DFT code, r²SCAN single point with band energies (12 atoms, 144 k-points, bands at 4 k-points): 14 s on 4 vCPUs (AMD EPYC).", "Our DFT code, r²SCAN DFPT Γ-point phonons, permittivity and Born charges with their ground state (12 atoms, 252 k-points, further k-points of its own for the field's response): 74 s on 16 vCPUs (AMD EPYC).", "pydefect, finite-size charge corrections, 12 runs: 2 to 3 s each on 4 vCPUs (AMD EPYC), summing to 25 s.", "Its runs, timed or not, include those on the perfect crystal, and the semilocal search for the defect's structures."]}}